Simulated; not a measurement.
{"formula": "Ni15SnGe4", "space_group": "P4/mmm", "property": "Mössbauer parameters", "of": {"nucleus": "119Sn"}, "method": {"name": "r²SCAN", "program": "dft", "known_error": "In our tests its isomer shifts missed 27 measured ones by 0.12 mm/s on average, and its splittings were typically a quarter off, and too large for tin(II)."}, "notes": ["The parameters are for atoms at rest. Velocities are for the γ ray of 23.87 keV. The splitting has the sign of eQVzz, for the excited level's tabulated quadrupole moment Q of −132 mb (Stone, IAEA, INDC(NDS)-0833, 2021).", "The hyperfine field rests on the calculated magnetic order, leaves out its orbital and dipolar parts, and isn't given as a value. At Sb in Pd₂MnSb it was 15% too large (Phys. Rev. C 13, OSTI 7362589).", "The isomer shift is against CaSnO₃ or SnO₂, from the density at the nucleus by a straight line that is fitted to the measured shifts of 27 sites. How well it ranks similar crystals hasn't been tested.", "Spin–orbit coupling is left out, which can move the gradients at and beside Sn. In our tests it moved some heavy elements' by next to nothing, and Bi's in Bi₂Se₃ by over half.", "The gradients are those of the magnetic state, whose order, uneven filling of the orbitals or slight distortion can give a site a gradient or an asymmetry that the structure's symmetry forbids."], "caution": "The crystal's structure or ground state is in some doubt; see the notes after the results.", "structure": {"cell": {"a": 3.57, "c": 17.775}, "sites": [["Ni", "1a", 0, 0, 0], ["Ni", "2e", 0, 0.5, 0.5], ["Ni", "2g", 0, 0, 0.2056], ["Ni", "2g", 0, 0, 0.4018], ["Ni", "4i", 0, 0.5, 0.108], ["Ni", "4i", 0, 0.5, 0.3036], ["Sn", "1c", 0.5, 0.5, 0], ["Ge", "2h", 0.5, 0.5, 0.205], ["Ge", "2h", 0.5, 0.5, 0.4017]], "relaxed_in": "r²SCAN", "starting_structure": "a calculated one from the Alexandria database"}, "values": {"sites": {"Sn": {"isomer_shift_mm_per_s": 1.42, "quadrupole_splitting_mm_per_s": -0.18, "Vzz_1e21_V_per_m2": 2.19, "asymmetry": 0, "Vzz_axis": "along c", "contact_hyperfine_field_T": null}}}, "ground_state": {"method": "r²SCAN", "program": "dft", "energy_above_hull_meV_per_atom": 7, "magnetic_order": "ferromagnetic", "kind_of_order_is_decided_in_this_method": false}, "notes_on_the_results": {"notes": ["At Sn the calculation gives a contact hyperfine field of −1.2 T, counted as positive along the crystal's net spin moment.", "By Löwdin's projections, Sn's valence shell holds 1.46 s and 3.01 p electrons, of which the p orbital along the axis of Vzz holds 1.01 electrons, and the two across it 1.00 each on average. These counts move charge from anions to cations, so they compare only between sites with like neighbours, and to about 0.03 electron. In our tests an imbalance of under 0.2 electron followed the gradient poorly. In a few test crystals an s electron was worth about +3.6 mm/s of shift, and a p electron −0.4.", "The remaining notes are on the crystal's structure and ground state.", "The magnetic order is undecided, since the lowest states are too close to rank with confidence. DFT often gives a metal weak moments that the real one lacks, so this one's may not be real."]}, "run_times": {"this_property": ["r²SCAN single point with electric field gradients, 2 runs (20 atoms, spin-polarised): 3.0 min (392 k-points) and 7.0 min (900 k-points) on 16 vCPUs (Intel Xeon).", "r²SCAN single point (20 atoms, 1,014 k-points, spin-polarised): 7.5 min on 16 vCPUs (Intel Xeon).", "Together these used 4.6 vCPU-hours."]}}